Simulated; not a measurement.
{"formula": "Cs3FeS3", "space_group": "Cmce", "property": "magnetic ground state among collinear orders", "method": {"name": "r²SCAN+rVV10", "program": "dft", "known_error": "On insulators without a U in our tests, it told rightly whether a magnet has a net moment or is an antiferromagnet in 124 of 135, missed measured ordered moments by 0.4 μB on average, and gave an order to 9 of 22 that really have none. Its competing phases and elements may have used one too. Put on one zero, their energies agreed within 0.13 meV per atom in nine of ten, but about one magnetic run in fifty ended in another state."}, "notes": ["The moments are spins alone, and a site's is that within a sphere whose radius is about 0.4 of its atom's shortest bond.", "A label such as S2 counts that element's sites, in the structure's order.", "Without a U, the gap in r²SCAN+rVV10 of a compound with moments on an open d shell can be several times too narrow."], "caution": "Some of these results are doubtful; see the notes after them.", "values": {"magnetic_order": "antiferromagnetic", "kind_of_order_is_decided_in_this_method": true, "net_moment_μB_per_formula_unit": 0.0, "site_moments_μB": {"Fe": [3.49, -3.49], "S2": [0.15, -0.15]}, "list_of_orders": [{"order": "the ground state's order (spins opposed in all of the Fe–Fe pairs at 3.12 Å, none at 7.22 Å, none at 7.53 Å and all at 7.62 Å)", "energy_meV_per_magnetic_atom": -152}, {"order": "spins opposed in all of the Fe–Fe pairs at 3.12 Å, none at 7.22 Å, none at 7.53 Å and half at 7.62 Å", "energy_meV_per_magnetic_atom": -151}, {"order": "spins opposed in all of the Fe–Fe pairs at 3.12 Å, all at 7.22 Å, half at 7.53 Å and half at 7.62 Å", "energy_meV_per_magnetic_atom": -151}, {"order": "spins opposed in all of the Fe–Fe pairs at 3.12 Å, none at 7.22 Å, none at 7.53 Å and none at 7.62 Å", "energy_meV_per_magnetic_atom": -150}, {"order": "parallel spins", "energy_meV_per_magnetic_atom": 0}]}, "structure": {"cell": {"a": 19.239, "b": 7.23, "c": 13.375}, "sites": [["Cs", "8f", 0, 0.1191, 0.1907], ["Cs", "16g", 0.1775, 0.1429, 0.8756], ["Fe", "8d", 0.4239, 0, 0], ["S", "8f", 0, 0.2177, 0.4422], ["S", "16g", 0.1422, 0.1249, 0.6216]], "relaxed_in": "r²SCAN+rVV10", "starting_structure": "a calculated one from the Materials Project"}, "ground_state": {"method": "r²SCAN+rVV10", "program": "dft", "energy_above_hull_meV_per_atom": 0}, "notes_on_the_results": {"notes": ["By their coarse meshes of k-points, the list's energies can be several meV off.", "Spins are opposed in all of the Fe–Fe pairs at 2.93 Å. The spins form (101) layers 1.7 to 3.8 Å apart, two up and two down.", "This is the lowest state found from 16 collinear starts. The list's distances and energies, per Fe, are from rougher runs with fewer k-points, on the structure relaxed from parallel spins. With the two compared states relaxed and with the full k-points, this state lies 183 meV per Fe below parallel spins. The list leaves out further states, from −150 up."]}}